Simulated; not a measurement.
{"formula": "Sr2Mg6Al", "space_group": "C2/m", "property": "optical response and colour of a metal", "method": {"name": "r²SCAN", "program": "dft", "known_error": "In our tests on 21 metals, its reflectance near 633 nm missed the measured one by 4 percentage points in the median, but by 19 to 28 in copper, TiN and AuAl₂, and in an earlier test by 38 in VN."}, "notes": ["The spectrum is that of independent particles, without local fields or spin–orbit coupling. The free electrons' damping isn't calculated, but taken as 0.1 eV. The transitions between bands are smeared by 0.1 eV, and their lifetimes, which would smooth peaks and dips, are left out.", "A reflectance is a flat surface's at normal incidence, and the colour is that of its mirror reflection in daylight. They and ε are means over polarisations. The film is free-standing and has that mean ε, and the sunlight is AM1.5G. The sphere is far smaller than the wavelength, and a value for a range is a mean over photon energy.", "The lowest plasmon is taken as the first energy at which ε₁ rises through zero with an ε₂ under 2, or under 5 if that zero is sharp. The strongest peak of energy loss can lie far higher. Over 8 eV ε₁ often grazes zero, so the plasmon can be many eV wide, and another zero could have counted. Its energy hasn't been tested against measurement."], "values": {"unscreened_plasma_energy_of_free_electrons_eV": 3.85, "least_unscreened_plasma_energy_over_polarisations_eV": 3.61, "polarisation_of_plasmon_and_onset": "in the direction in which the crystal conducts best", "lowest_plasmon_eV": 10.24, "interband_onset_eV": null, "reflectance_percent": {"450 nm": 69, "550 nm": 70, "633 nm": 73, "650 nm": 73}, "permittivity_at_633_nm": {"ε1": -15, "ε2": 15}, "interband_ε2": {"0.5 eV": 82, "0.75 eV": 76, "1 eV": 48, "1.25 eV": 36, "1.5 eV": 24, "2 eV": 14, "3 eV": 6.3, "5 eV": 1.7}, "plasmonic_quality_−ε1/ε2_at_633_nm": 1.0, "colour_CIELAB": {"L*": 87, "a*": 1, "b*": 1, "C*": 1}, "sunlight_absorbed_by_an_opaque_piece_percent": 26, "daylight_through_a_10_nm_film_percent": 29, "width_of_hyperbolic_range_eV": 0.0, "absorption_of_a_small_sphere_in_water_um2_per_um3": {"400 to 700 nm": 18, "700 to 1350 nm": 3.6}, "mean_interband_ε2_from_800_to_2500_nm": 51}, "structure": {"cell": {"a": 10.529, "b": 6.647, "c": 7.203, "beta": 97.38}, "sites": [["Sr", "4i", 0.3397, 0, 0.1143], ["Mg", "4i", 0.1346, 0, 0.6871], ["Mg", "8j", 0.1128, 0.2649, 0.355], ["Al", "2a", 0, 0, 0]], "relaxed_in": "r²SCAN", "starting_structure": "a calculated one from the Alexandria database"}, "ground_state": {"method": "r²SCAN", "program": "dft", "energy_above_hull_meV_per_atom": 65, "magnetic_order": "none"}, "notes_on_the_results": {"notes": ["The free electrons' plasma energy is 3.85 eV (4.0 along b, 3.9 at 39° from c and 3.6 at 31° from a). The plasmon is given for light polarised in the direction in which the crystal conducts best. With the transitions between bands, the lowest plasmon lies at 10.24 eV, where that polarisation's ε₁ rises through zero and ε₂, with the free electrons' part, is 0.14.", "For light polarised in the direction in which the crystal conducts best, the ε₂ of the transitions between bands is already over 1 at 0.3 eV, the lowest energy that is looked at, so no onset is given. A clear window, in which it stays under 1 just above the plasmon, is looked for only where the plasmon lies under 5 eV.", "At 633 nm, depending on the polarisation, the reflectance runs from 69 to 75%, a contrast of 6 points.", "The absorption of a small sphere of it in water has no strong, clear peak between 0.5 and 5 eV, but rises to 291 μm² per μm³ by 5 eV. The sphere's plasmon needs ε₁ near −3.5 and a small ε₂."]}, "run_times": {"this_property": ["r²SCAN single point with independent-particle optics (9 atoms, 245 k-points, 122 bands, k·p interpolation between the k-points): 2.3 min on 4 vCPUs (AMD EPYC)."]}}